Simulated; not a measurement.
{"formula": "BiScO3", "space_group": "Pnma", "property": "relaxed structure and formation energy", "method": {"name": "r²SCAN", "program": "dft", "known_error": "On oxides and halides in our tests, it missed measured formation enthalpies by 0.07 eV per atom and volumes by 1% on average. Its competing phases and elements may have used any of our builds. Put on one zero, their energies agreed within 0.13 meV per atom in nine of ten, but about one magnetic run in fifty ended in another state."}, "notes": ["A learned potential took the relaxation's first steps, and DFT finished it. No distortion of lower symmetry was looked for, except any that an order of spins or orbitals brings, so the crystal may be unstable against one.", "The values with spin–orbit coupling rest on a further run, with no atom moved. All the others leave it out. In our tests on four compounds of Pb, formation energies lay 0.12 eV per atom below measured enthalpies on average without the coupling, and 0.03 below with it.", "The hull is built from a list of measured and predicted phases of these elements, in the same method. Most of those were relaxed by a learned potential and then loosely by DFT, which in a few left the potential's cell as it was.", "In our tests the cohesive energies of 22 transition metals missed by 0.4 eV per atom on average, and a compound carries its elements' errors in proportion.", "Without spin–orbit coupling, which lowers free atoms of Tl, Pb, Bi and Po, the cohesive energy is too high.", "A label such as O1 counts that element's sites, in the structure's order.", "A crystal with this formula and space group has been made, but this one began from another, predicted structure, and needn't have the same arrangement of atoms.", "The formation energy is relative to rhombohedral Bi, hcp Sc (ferromagnetic in r²SCAN, unlike the real metal; the moments lower that metal by about 40 meV per Sc atom) and O₂ molecules.", "A real form can lie above another if it is made at high pressure or temperature. DFT can also misrank two forms, as r²SCAN puts rutile above anatase, and hcp Co above bcc.", "With spin–orbit coupling a gap in r²SCAN is usually too narrow, so it needn't be nearer the real one than the gap without."], "structure": {"cell": {"a": 5.866, "b": 8.035, "c": 5.549}, "sites": [["Bi", "4c", 0.0402, 0.25, 0.4898], ["Sc", "4a", 0, 0, 0], ["O", "4c", 0.4644, 0.25, 0.6166], ["O", "8d", 0.1907, 0.555, 0.6822]], "relaxed_in": "r²SCAN", "before_relaxation": {"source": "a calculated one from the Alexandria database", "space_group": "Pnma", "cell": {"a": 5.905, "b": 8.096, "c": 5.599}, "sites": [["Bi", "4c", 0.0449, 0.25, 0.4894], ["Sc", "4a", 0, 0, 0], ["O", "4c", 0.4615, 0.25, 0.6152], ["O", "8d", 0.1916, 0.5554, 0.6845]]}}, "values": {"formation_energy_eV_per_atom": -2.534, "energy_above_hull_meV_per_atom": 36, "cohesive_energy_eV_per_atom": 5.5, "band_gap_eV": 3.38, "gap_is_direct": true, "least_direct_gap_eV": 3.38, "density_g_per_cm3": 7.67, "volume_Å3_per_atom": 13.08, "magnetic_order": "none", "formation_energy_with_spin_orbit_eV_per_atom": -2.439, "band_gap_with_spin_orbit_eV": 2.9, "least_direct_gap_with_spin_orbit_eV": 2.9, "dimensions_of_bonding": 3, "is_polar": false, "nearest_neighbours_Å": {"Sc–O": 2.12, "Bi–O": 2.23}, "neighbours": {"Bi": "8 O (3 at 2.23 to 2.28 and 5 at 2.59 to 2.82 Å)", "Sc": "6 O (4 at 2.12 and 2 at 2.13 Å) [ScO₆ octahedron]", "O1": "2 Sc at 2.12 Å and 2 Bi at 2.23 and 2.59 Å", "O2": "2 Sc at 2.12 and 2.13 Å and 3 Bi (1 at 2.28, 1 at 2.80 and 1 at 2.82 Å)"}, "shortest_distances_of_other_pairs_Å": {"Bi–Sc": 3.36, "Bi–Bi": 3.96}, "lowest_mixture_of_other_formulas": [{"formula": "Bi2O3", "space_group": "P2_1/c", "share_of_atoms": 0.5, "formation_energy_eV_per_atom": -1.284, "structure_is_from": "the Materials Project"}, {"formula": "Sc2O3", "space_group": "Ia-3", "share_of_atoms": 0.5, "formation_energy_eV_per_atom": -3.857, "structure_is_from": "the Materials Project"}], "energy_above_that_mixture_meV_per_atom": 36}, "measured": ["Measured on ScBiO3 (C2): volume 13.73 Å³/atom (diffraction)."], "notes_on_the_results": {"notes": ["Through its 8 O, Bi shares faces with 2 Sc, edges with 4 Bi and 4 Sc, and corners with 6 Bi and 2 Sc. Through its 6 O, Sc shares faces with 2 Bi, edges with 4 Bi, and corners with 2 Bi and 6 Sc (Sc–O–Sc 143°).", "Another structure of this formula, one from the Materials Project in space group C2/c, lies 11 meV per atom below the crystal. That structure has a formation energy of −2.545 eV per atom and 13.8 Å³ per atom, and is listed with 20 atoms in its primitive cell. On its own mesh of k-points, that structure's gap is 3.2 eV in r²SCAN.", "The relaxed crystal is itself among the listed phases, one from the Materials Project, and the Materials Project or the COD lists a sample in its space group.", "No moments survive from a start with parallel spins.", "The band gap is direct, at Γ. The valence bands are as high at a point near k = (0.35, 0, 0.15), to within 0.01 eV. Here k is in the reciprocal axes of the conventional cell.", "Without spin–orbit coupling, a wide gap in r²SCAN of an oxide of Bi is typically within about 10% of the measured edge of absorption."]}, "run_times": {"relaxation_and_ground_state": ["The learned potential PET-MAD, first guess at the structure, which DFT may not use (20 atoms): 15 s on 4 vCPUs (AMD EPYC).", "r²SCAN single point, 3 runs (20 atoms): from 9 s (24 k-points) to 19 s (36 k-points, spin-polarised) on 4 vCPUs (AMD EPYC), summing to 44 s.", "r²SCAN relaxation (20 atoms, 36 k-points, 7 steps): 22 s on 4 vCPUs (AMD EPYC).", "r²SCAN single point with band energies (20 atoms, 36 k-points, bands at 72 k-points): 10 s on 16 vCPUs (AMD EPYC).", "r²SCAN single point with band energies, 2 runs (20 atoms, 36 k-points): 11 s (bands at 10 k-points) and 13 s (bands at 24 k-points) on 4 vCPUs (AMD EPYC).", "r²SCAN+SOC single point with band energies, 2 runs (20 atoms, 24 k-points): 16 s (with a search for the band edges over many further k-points) and 17 s (bands at 12 k-points) on 16 vCPUs (AMD EPYC).", "Together these used 18 vCPU-minutes."]}}